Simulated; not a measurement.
{"formula": "Mg2B2O5", "space_group": "P2_1/c", "property": "effective masses", "method": {"name": "r²SCAN without spin–orbit coupling or phonons, as the bare bands' conductivity masses, averaged over each edge's carriers at 300 K", "program": "The DFT code and BoltzTraP2 26.3.1", "known_error": "We have no test on bands as narrow as its holes', whose masses depend strongly on the functional, and whose real carriers often hop as small polarons, while in our tests the electrons' masses of 12 semiconductors were 8% off HSE06's."}, "notes": ["A carrier's mass is the harmonic mean over directions.", "The distance to the next band is the least at one k-point, among the states within 0.1 eV of the edge.", "Coordinates of k are in the reciprocal axes of the conventional cell.", "The remaining notes are on the crystal's structure and ground state.", "The gap in r²SCAN is typically 20 to 30% too narrow, by our tests."], "values": {"electron_mass_mₑ": 0.49, "electron_masses_by_direction_mₑ": {"along b": 0.4, "at 34° from a": 0.51, "at 34° from the normal to the ab plane": 0.6}, "electron_density_of_states_mass_mₑ": 0.49, "effective_density_of_conduction_states_at_300_K_per_cm3": 8.6e+18, "conduction_bottom_at": "Γ", "distance_to_the_next_conduction_band_eV": 0.91, "hole_mass_mₑ": 19, "hole_masses_by_direction_mₑ": {"at 12° from a": 14, "at 12° from the normal to the ab plane": 16, "along b": 44}, "hole_density_of_states_mass_mₑ": 20, "effective_density_of_valence_states_at_300_K_per_cm3": 2.3e+21, "valence_top_at": "near k = (0.49, 0.17, 0.05)", "distance_to_the_next_valence_band_eV": 0.0}, "structure": {"cell": {"a": 9.19, "b": 3.112, "c": 12.324, "beta": 104.39}, "sites": [["Mg", "4e", 0.1026, 0.2138, 0.1863], ["Mg", "4e", 0.3546, 0.707, 0.1049], ["B", "4e", 0.1693, 0.1531, 0.4396], ["B", "4e", 0.3569, 0.7254, 0.8407], ["O", "4e", 0.0538, 0.213, 0.3478], ["O", "4e", 0.1801, 0.2218, 0.0465], ["O", "4e", 0.2584, 0.7242, 0.2384], ["O", "4e", 0.3004, 0.5744, 0.9307], ["O", "4e", 0.4952, 0.198, 0.1374]], "relaxed_in": "r²SCAN", "starting_structure": "a measured one from the Crystallography Open Database"}, "ground_state": {"method": "r²SCAN", "program": "dft", "energy_above_hull_meV_per_atom": 0, "magnetic_order": "none"}, "run_times": {"this_property": ["r²SCAN single point with band energies, 6 runs (36 atoms, 30 k-points): from 11 s (bands at 50 k-points) to 33 s (bands at 286 k-points) on 16 vCPUs (AMD EPYC), summing to 2.3 min.", "r²SCAN single point with band energies (36 atoms, 30 k-points, bands at 1 k-point): 9 s on 4 vCPUs (AMD EPYC).", "BoltzTraP2, band interpolation and Boltzmann transport (36 atoms, 9 bands, 617 irreducible k-points): 21 s on 4 vCPUs (AMD EPYC).", "Together these used 39 vCPU-minutes."]}}